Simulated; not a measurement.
{"material": "amorphous Hf₉₃La₇ oxide", "nominal_atomic_percent": {"Hf": 31.37, "La": 2.36, "O": 66.27}, "how_its_cells_were_made": "The learned potential PET-MAD-S 1.6 cooled 6 melts of about 100 atoms (starting temperature 4400 to 4500 K) at 96 to 99 K/ps, with its pressure corrected to DFT's, to 45% of their starting temperature, and then to 300 K in a few ps. VASP, in r²SCAN+rVV10 without spin, then relaxed each glass's atoms and volume at 0 K. Springs kept the hot anions from pairing. So fast a quench leaves more disorder than a real glass has, and the composition may really crystallise or unmix.", "cell": "Number 2 of 6. One cell's values scatter about the glass's.", "atoms_in_the_cell": {"Hf": 31, "La": 2, "O": 65}, "structure": {"method": "A learned potential's quench, last relaxed in r²SCAN+rVV10 by our DFT code.", "cubic_cell_side_angstrom": 10.707, "positions_angstrom": {"Hf": [[5.2, 0.97, 6.26], [3.57, 6.99, 9.37], [0.55, 9.26, 8.86], [4.68, 8.02, 1.63], [2.01, 8.71, 3.43], [7.91, 2.15, 5.23], [5.14, 1.93, 0.75], [10.06, 8.35, 6.02], [2.17, 0.21, 1.21], [8.66, 5.31, 4.53], [1.76, 5.58, 3.86], [7.06, 10.45, 1.72], [5.53, 5.01, 0.58], [3.84, 8.02, 6.24], [10.19, 1.61, 0.08], [5.08, 5.63, 3.95], [4.9, 10.11, 9.08], [3.39, 2.84, 3.53], [0.32, 7.41, 0.8], [9.76, 5.82, 7.94], [7.79, 7.42, 2.3], [10.14, 10.38, 2.85], [2.69, 2.06, 8.86], [9.91, 2.74, 7.73], [2.37, 5.0, 7.1], [10.52, 2.91, 3.18], [9.11, 4.89, 0.4], [7.86, 7.72, 9.83], [6.74, 8.99, 4.89], [2.19, 4.48, 0.33], [8.09, 10.53, 8.02]], "La": [[1.65, 0.68, 5.64], [6.14, 4.86, 7.39]], "O": [[0.45, 4.43, 7.3], [2.21, 5.44, 9.12], [9.55, 6.41, 5.99], [9.72, 6.59, 9.88], [9.13, 1.3, 9.11], [8.3, 9.21, 6.38], [1.95, 6.51, 5.65], [6.02, 0.26, 0.01], [6.23, 2.69, 6.25], [9.33, 4.04, 9.23], [6.65, 4.96, 4.95], [5.24, 9.56, 6.24], [0.02, 8.91, 4.25], [6.27, 0.69, 8.07], [1.51, 2.66, 4.33], [5.28, 5.85, 9.47], [6.18, 1.35, 2.35], [8.27, 9.52, 3.18], [8.58, 3.35, 3.78], [8.78, 5.67, 2.44], [2.07, 4.14, 2.36], [3.29, 9.39, 1.95], [9.6, 3.15, 1.26], [8.71, 3.87, 6.44], [1.26, 2.83, 10.25], [3.5, 4.6, 4.79], [1.64, 10.7, 3.38], [6.81, 0.43, 5.03], [3.59, 0.71, 10.27], [5.83, 9.07, 3.03], [5.91, 6.39, 2.23], [8.93, 1.25, 6.68], [6.52, 3.36, 0.23], [3.42, 1.64, 1.93], [3.98, 6.26, 7.35], [0.2, 7.5, 7.74], [1.6, 7.98, 10.07], [0.39, 5.35, 0.74], [0.31, 9.91, 7.01], [9.28, 9.23, 9.19], [9.85, 1.22, 4.13], [6.71, 8.49, 0.81], [0.94, 0.16, 10.13], [3.59, 6.18, 0.69], [6.71, 9.04, 8.8], [10.68, 4.77, 4.12], [3.49, 8.69, 8.13], [1.04, 1.86, 7.7], [7.41, 6.0, 0.28], [4.43, 8.55, 10.42], [3.54, 7.08, 3.36], [3.66, 0.64, 7.69], [2.61, 9.18, 5.26], [3.9, 3.45, 10.5], [0.54, 1.36, 1.82], [8.95, 0.35, 1.19], [4.84, 4.05, 2.51], [0.73, 9.31, 1.61], [1.05, 7.01, 2.67], [3.86, 1.48, 4.9], [7.9, 7.3, 4.3], [9.17, 8.09, 1.01], [3.46, 3.41, 7.59], [5.45, 7.27, 5.25], [7.8, 6.4, 8.17]]}}, "density": {"method": "The volume that VASP's r²SCAN+rVV10 gave after the learned potential's quench.", "known_error": "It was 4% from the measured density (root mean square) in 45 oxide glasses and dense films.", "g_per_cm3": 9.27}, "thermal_conductivity": {"method": "Calculated by the harmonic theory of Allen and Feldman, in r²SCAN+rVV10 without spin, by our plane-wave PAW DFT code. That relaxed the cell's atoms again at its volume, to 0.003 eV/Å, and found its force constants by perturbation theory, at 500 eV and Γ. They were interpolated to 4×4×4 wavevectors, with the long-ranged forces of the Born charges. A mode's diffusivity sums its couplings to the others by the heat flux, and we gave that sum's delta function a Gaussian's standard deviation of 1.1 meV, which is four spacings of the lower half of the modes. The modes have Bose–Einstein statistics, and the structure is frozen at every temperature. Anharmonicity, the long free paths of sound waves, any electrons' heat and a film's interfaces are left out.", "known_error": "It usually reads low, and it failed its check on films. For about 55 bulk oxide glasses at room temperature, it gave a median 0.8 of the measured value, and 0.65 to 1.1 for eight in ten. About a quarter of those were measured as diffusivities, which we multiplied by our own heat capacities. For 19 oxide and nitride films the median was 0.8 too, but that range was 0.5 to 1.6, and it predicted the changes between one laboratory's films no better than assuming none. In–Zn and In–Ga–Zn oxides read 0.45 to 0.75, and no oxide of Hf or Zr could be checked. Other temperatures are nearly unchecked, and the cold values can be much lower still, as Si₃N₄'s was at 100 K.", "at_300_k_w_per_m_k": 0.831, "along_x_y_and_z_at_300_k_w_per_m_k": [0.775, 0.908, 0.81], "by_temperature_w_per_m_k": {"100 K": 0.421, "150 K": 0.572, "200 K": 0.687, "250 K": 0.771, "300 K": 0.831, "400 K": 0.906, "500 K": 0.948, "600 K": 0.973}}, "dielectric_response": {"method": "Perturbation theory in r²SCAN+rVV10 by our DFT code, on a shifted 2×2×2 mesh, with the ions' part from the harmonic modes at Γ. One soft mode can dominate that part in a cell.", "known_error": "These weren't themselves checked against measurements. In 356 oxide cells both constants were a median 2% above those of a method in VASP, whose static constant erred by about 25% against measured oxides. That one was 1.6 to 1.8 times too high for five of nine films with much La or Zr, and only 0.4 to 0.6 of the four highest measured constants, those of Nb₂O₅, SrTa₂O₆, LaLuO₃ and a bismuth borate.", "electronic_dielectric_constant": 4.35, "static_dielectric_constant": 20.8, "mean_born_charges_e": {"Hf": 4.95, "La": 4.44, "O": -2.5}}, "run_times": ["r²SCAN+rVV10 relaxation, perturbation theory with a field and Allen–Feldman sums in our DFT code (98 atoms): 891 s on 16 vCPUs (AMD EPYC)."]}